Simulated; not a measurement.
{"material": "amorphous SiO₂/largely crystalline HfO₂ with an oxide layer of 75% Ge and 25% Pm", "family": "dipole layers between amorphous silica and largely crystalline hafnia", "design": {"dopant": "Ge", "codopant": "Pm", "share": 25}, "added_cations_1e14_per_cm2": {"Ge": 5.44, "Pm": 1.81}, "method": "Learned potentials made this structure. NEP89 quenched the two films, and PET-MAD relaxed them, and then, with every mass set to 25 u, melted the middle of the stack at 5000 K, held it at 3200 K for 4.5 ps, cooled it to 1400 K in 9 ps and then to 100 K, and relaxed it. r²SCAN in our DFT code at 500 eV (PAW, Γ point, dipole correction) then relaxed it for up to 12 steps, towards 0.12 eV/Å. Atoms tagged 0 stayed where the potentials put them, and those tagged 2 moved as one body. The undoped stacks' and crystalline oxides' values were calculated beforehand in our DFT code, with the same PAW files. A threshold shift is the vacuum step of a blank, which is the same stack with a layer of HfO₂, less this stack's. The learned potential is poor for open 4f shells, so it melted La in place of Pm, and only the DFT relaxation tells the two apart. There Pm is trivalent, with its 4f electrons held in the core, so their levels are left out of the gap.", "check_against_measurements": "This method missed its check: for six elements, differences between mean shifts were 0.32 V off, where 0.25 was allowed and predicting no change gives 0.44. That supports a large change's direction, and not its size. The other quantities are unchecked. No measured shift was compared for Ge. No measured shift was compared for Pm.", "limits": "There is no silicon channel, gate metal or fixed charge, and the layer was put at the interface by hand. The potentials have no explicit long-range electrostatics. PET-MAD's energies favour large dipoles more than r²SCAN's do, so it probably exaggerates differences between layers. The slab's free faces can set its gap. The melt's height is fixed by an assumed volume for each oxide, which the added thickness mostly repeats.", "note": "This is one small glass. Its step scatters from glass to glass by 0.6 to 1.2 V, depending on the layer, so only the mean of many is a prediction. A state's shares are as our DFT code divides it among the atoms, and another division would give other shares.", "caution": "Some of these results are doubtful; see the notes after them.", "zero_of_the_shifts": "The blank only adds HfO₂ to HfO₂, which should shift nothing, yet its vacuum step lies 0.26 ± 0.05 V from that of the stack with no layer, for an unknown cause. So the zero of these shifts is unsure by about that much, and those from the blank were mostly more negative than the measured ones. This layer's mean shift is negative from the blank and positive from the stack with no layer, so the calculation doesn't show which way it moves a threshold.", "threshold_shift_of_all_cells_V": {"mean": -0.128, "standard_error": 0.075, "cells": 126, "mean_from_the_stack_with_no_layer": 0.147}, "r2SCAN": {"vacuum_step_hafnia_less_silica_eV": -0.869, "slab_gap_eV": 3.764, "highest_filled_state_shares": {"O": 0.95, "Si": 0.0, "Hf": 0.04, "Ge": 0.0, "Pm": 0.0}, "lowest_empty_state_shares": {"O": 0.53, "Si": 0.0, "Hf": 0.21, "Ge": 0.24, "Pm": 0.02}, "threshold_shift_V": -0.68, "largest_force_left_eV_per_angstrom": 0.055, "dopants": {"Ge": {"effective_coordination_number": 4.17, "oxygen_bond_angstrom": 1.783, "share_of_its_oxygens_on_Si": 0.17, "share_of_its_oxygens_on_Hf": 0.83}, "Pm": {"effective_coordination_number": 5.38, "oxygen_bond_angstrom": 2.382, "share_of_its_oxygens_on_Si": 0.42, "share_of_its_oxygens_on_Hf": 0.83}}, "Si_O_Si_bridges": 42, "oxygens_on_one_Si": 12, "O_O_bonds": 0}, "structure_from_the_learned_potentials": {"cell_angstrom": [10.5, 10.5, 29.0], "elements": "O O Si O O O O O O O Si O O O Si Si O O Si Si O O Si Si O O Si O Si Si O Si Si Si Si Si O Si Si O Si O Si O O O O O Si O O O O O O Si O O O O O O O Si O O Si O O O O O Hf O O Hf O O O O O Hf Hf Hf O Hf O O O O Hf O O O Hf O O Hf Hf O O O O O O O Hf O O O Hf Hf Hf O O O O O O O O Hf O O O Hf Hf Hf O Hf O Hf O O Hf O O O O Hf Hf Hf O O O O O O O Ge O O O Ge O O Ge O O O O Pm Ge Ge O Ge Pm", "tags": "01011101001011010000100101111100011100000000010100001111011111011111100021121221221111222221221111221121121221112112212122112112122221121122122111111111111111111111111", "positions_angstrom": [[8.918, 8.432, 8.29], [2.904, 0.525, 12.092], [9.775, 1.052, 7.056], [6.976, 9.339, 9.59], [9.307, 9.001, 10.818], [5.807, 0.347, 11.245], [4.837, 8.443, 7.888], [7.869, 6.941, 10.367], [6.283, 1.078, 8.503], [0.777, 1.049, 6.468], [3.799, 6.987, 15.255], [5.702, 6.305, 5.459], [0.424, 0.608, 11.077], [4.884, 6.907, 9.907], [7.134, 6.383, 6.331], [0.448, 9.24, 14.298], [3.78, 4.45, 5.204], [2.109, 9.531, 5.344], [1.842, 8.138, 6.185], [5.511, 2.351, 7.858], [5.541, 10.162, 13.875], [2.535, 3.349, 7.158], [4.111, 5.93, 5.855], [9.584, 4.332, 10.164], [6.579, 3.515, 7.635], [1.32, 8.173, 13.388], [9.751, 1.326, 10.217], [2.494, 7.018, 10.678], [8.888, 8.81, 12.373], [8.264, 8.383, 9.724], [4.159, 5.885, 7.479], [8.142, 3.76, 7.357], [2.794, 3.078, 8.727], [1.914, 1.311, 11.122], [1.825, 5.529, 10.638], [8.131, 6.2, 11.785], [8.94, 2.442, 6.756], [2.239, 0.499, 6.042], [9.228, 8.556, 6.699], [8.087, 7.658, 5.93], [5.133, 6.892, 8.322], [8.111, 5.044, 6.332], [3.501, 2.99, 5.893], [4.367, 2.756, 8.926], [4.866, 2.257, 6.383], [10.104, 2.872, 10.496], [2.849, 6.98, 5.536], [7.28, 8.941, 12.423], [3.508, 9.333, 8.217], [3.264, 0.193, 7.323], [6.653, 6.576, 7.874], [2.259, 8.384, 7.754], [6.861, 5.975, 12.709], [0.272, 5.463, 10.097], [0.212, 4.155, 13.966], [5.788, 9.636, 12.367], [0.204, 7.961, 6.242], [2.546, 4.45, 9.652], [8.162, 1.082, 10.503], [1.771, 5.324, 12.331], [4.654, 8.504, 11.966], [1.258, 10.434, 14.935], [8.663, 4.085, 8.868], [6.784, 0.409, 9.937], [3.484, 9.32, 9.83], [8.719, 4.755, 11.464], [3.851, 7.943, 10.668], [2.136, 1.803, 9.528], [1.782, 2.786, 11.809], [9.102, 10.183, 6.447], [2.8, 1.732, 5.111], [9.939, 0.973, 8.676], [10.183, 8.065, 23.462], [4.768, 0.072, 20.092], [8.386, 5.164, 20.274], [6.683, 2.817, 23.465], [1.5, 5.175, 20.317], [1.436, 4.11, 23.837], [3.183, 1.341, 22.075], [4.683, 6.354, 14.033], [10.181, 9.316, 21.879], [3.183, 2.815, 23.463], [4.847, 1.354, 18.363], [10.078, 9.151, 19.744], [9.043, 2.743, 16.206], [6.043, 9.472, 15.92], [8.433, 1.671, 23.889], [3.183, 6.592, 22.077], [6.684, 6.591, 22.077], [8.431, 9.36, 23.837], [8.433, 5.479, 22.364], [8.49, 10.384, 20.32], [10.184, 6.594, 22.073], [1.432, 1.669, 23.887], [3.08, 4.274, 16.379], [10.246, 0.531, 18.248], [6.744, 0.52, 18.598], [10.145, 4.211, 19.765], [3.183, 8.066, 23.464], [4.932, 1.669, 23.888], [1.335, 10.474, 20.251], [3.57, 3.009, 17.911], [10.182, 1.343, 22.076], [2.852, 0.414, 18.36], [7.177, 5.083, 15.393], [4.934, 6.919, 23.889], [4.8, 6.75, 18.496], [6.682, 9.315, 21.88], [10.182, 4.066, 21.882], [0.27, 8.137, 18.059], [6.729, 9.311, 19.684], [8.372, 1.351, 17.55], [6.684, 8.064, 23.464], [4.878, 3.634, 15.716], [8.646, 2.871, 19.192], [4.929, 4.11, 23.837], [8.429, 4.111, 23.839], [3.007, 7.8, 18.337], [6.683, 1.342, 22.077], [10.451, 5.656, 18.416], [8.435, 6.919, 23.889], [4.933, 0.229, 22.364], [8.362, 8.126, 19.265], [1.297, 2.749, 19.49], [3.183, 4.066, 21.879], [3.225, 4.008, 19.718], [6.857, 3.874, 19.652], [1.432, 0.23, 22.362], [4.792, 5.366, 20.1], [4.933, 5.48, 22.364], [4.932, 9.36, 23.837], [8.431, 0.23, 22.364], [6.682, 4.064, 21.881], [1.377, 7.906, 20.237], [3.162, 9.201, 19.8], [1.431, 9.36, 23.835], [4.428, 6.132, 16.521], [6.429, 5.222, 18.068], [3.183, 9.314, 21.88], [10.183, 2.815, 23.465], [0.551, 6.499, 14.146], [1.432, 5.48, 22.364], [1.432, 6.919, 23.889], [5.109, 2.818, 19.864], [10.284, 8.057, 15.26], [4.014, 8.552, 15.427], [9.216, 7.151, 12.67], [4.961, 8.093, 20.006], [9.668, 9.747, 13.39], [10.241, 3.89, 15.732], [2.758, 5.404, 18.242], [7.013, 7.752, 15.121], [6.638, 2.739, 17.576], [6.255, 4.17, 16.576], [1.196, 3.548, 16.583], [2.818, 3.214, 14.438], [1.762, 3.736, 13.194], [4.886, 0.515, 16.492], [9.883, 5.619, 15.696], [7.835, 10.338, 16.346], [2.317, 6.181, 15.178], [3.339, 0.602, 14.391], [6.406, 6.319, 14.342], [1.392, 6.787, 18.788], [6.075, 8.326, 17.729], [1.303, 1.121, 18.859], [8.806, 7.249, 17.051]]}, "structure_after_r2SCAN": {"cell_angstrom": [10.5, 10.5, 29.0], "elements": "O O Si O O O O O O O Si O O O Si Si O O Si Si O O Si Si O O Si O Si Si O Si Si Si Si Si O Si Si O Si O Si O O O O O Si O O O O O O Si O O O O O O O Si O O Si O O O O O Hf O O Hf O O O O O Hf Hf Hf O Hf O O O O Hf O O O Hf O O Hf Hf O O O O O O O Hf O O O Hf Hf Hf O O O O O O O O Hf O O O Hf Hf Hf O Hf O Hf O O Hf O O O O Hf Hf Hf O O O O O O O Ge O O O Ge O O Ge O O O O Pm Ge Ge O Ge Pm", "tags": "01011101001011010000100101111100011100000000010100001111011111011111100021121221221111222221221111221121121221112112212122112112122221121122122111111111111111111111111", "positions_angstrom": [[8.918, 8.432, 8.29], [2.84, 0.557, 12.062], [9.775, 1.052, 7.056], [6.892, 9.316, 9.527], [9.158, 8.978, 10.832], [5.649, 0.355, 11.151], [4.837, 8.443, 7.888], [7.736, 6.932, 10.288], [6.283, 1.078, 8.503], [0.777, 1.049, 6.468], [3.386, 7.019, 15.077], [5.702, 6.305, 5.459], [0.377, 0.578, 11.042], [4.819, 6.892, 9.897], [7.134, 6.383, 6.331], [0.168, 9.269, 14.23], [3.78, 4.45, 5.204], [2.109, 9.531, 5.344], [1.842, 8.138, 6.185], [5.511, 2.351, 7.858], [5.238, 10.258, 13.795], [2.535, 3.349, 7.158], [4.111, 5.93, 5.855], [9.479, 4.311, 10.219], [6.579, 3.515, 7.635], [0.952, 8.183, 13.271], [9.675, 1.289, 10.223], [2.412, 6.968, 10.673], [8.625, 8.846, 12.356], [8.18, 8.372, 9.684], [4.159, 5.885, 7.479], [8.142, 3.76, 7.357], [2.794, 3.078, 8.727], [1.851, 1.31, 11.078], [1.736, 5.484, 10.637], [7.874, 6.208, 11.724], [8.94, 2.442, 6.756], [2.239, 0.499, 6.042], [9.228, 8.556, 6.699], [8.087, 7.658, 5.93], [5.133, 6.892, 8.322], [8.111, 5.044, 6.332], [3.501, 2.99, 5.893], [4.367, 2.756, 8.926], [4.866, 2.257, 6.383], [9.914, 2.836, 10.611], [2.849, 6.98, 5.536], [7.03, 8.998, 12.379], [3.508, 9.333, 8.217], [3.264, 0.193, 7.323], [6.653, 6.576, 7.874], [2.259, 8.384, 7.754], [6.541, 6.008, 12.563], [0.184, 5.406, 10.106], [-0.194, 4.177, 13.793], [5.543, 9.698, 12.316], [0.204, 7.961, 6.242], [2.498, 4.442, 9.637], [8.098, 0.992, 10.504], [1.577, 5.287, 12.312], [4.491, 8.49, 11.958], [1.004, 10.451, 14.838], [8.663, 4.085, 8.868], [6.71, 0.373, 9.92], [3.421, 9.294, 9.819], [8.547, 4.789, 11.454], [3.751, 7.903, 10.647], [2.114, 1.798, 9.494], [1.673, 2.799, 11.724], [9.102, 10.183, 6.447], [2.8, 1.732, 5.111], [9.939, 0.973, 8.676], [9.602, 8.18, 23.259], [4.2, 0.182, 19.9], [7.816, 5.266, 20.071], [6.101, 2.932, 23.261], [0.919, 5.306, 20.106], [0.854, 4.225, 23.633], [2.601, 1.456, 21.871], [4.295, 6.376, 13.874], [9.6, 9.431, 21.675], [2.602, 2.93, 23.259], [4.301, 1.447, 18.187], [9.532, 9.267, 19.544], [8.517, 2.782, 16.004], [5.614, 9.514, 15.801], [7.852, 1.786, 23.685], [2.601, 6.707, 21.873], [6.103, 6.706, 21.873], [7.85, 9.475, 23.633], [7.852, 5.594, 22.16], [7.932, 10.491, 20.107], [9.602, 6.709, 21.869], [0.85, 1.784, 23.683], [2.544, 4.334, 16.234], [9.709, 0.656, 18.062], [6.184, 0.606, 18.41], [9.569, 4.338, 19.56], [2.602, 8.18, 23.26], [4.351, 1.784, 23.685], [0.779, 10.598, 20.054], [3.01, 3.088, 17.758], [9.601, 1.458, 21.872], [2.303, 0.52, 18.165], [6.707, 5.079, 15.219], [4.352, 7.034, 23.685], [4.278, 6.852, 18.333], [6.101, 9.43, 21.676], [9.601, 4.181, 21.679], [-0.223, 8.291, 17.865], [6.198, 9.393, 19.476], [7.839, 1.43, 17.393], [6.103, 8.179, 23.26], [4.345, 3.72, 15.566], [8.111, 2.968, 19.006], [4.347, 4.225, 23.634], [7.848, 4.226, 23.635], [2.475, 7.886, 18.161], [6.102, 1.457, 21.873], [9.862, 5.825, 18.217], [7.854, 7.034, 23.685], [4.351, 0.344, 22.16], [7.846, 8.238, 19.014], [0.742, 2.864, 19.313], [2.601, 4.18, 21.675], [2.654, 4.122, 19.532], [6.305, 3.955, 19.468], [0.85, 0.345, 22.158], [4.216, 5.474, 19.922], [4.351, 5.595, 22.161], [4.351, 9.474, 23.633], [7.85, 0.346, 22.16], [6.101, 4.179, 21.677], [0.816, 8.014, 20.057], [2.609, 9.301, 19.604], [0.85, 9.475, 23.631], [3.973, 6.206, 16.375], [5.88, 5.296, 17.904], [2.602, 9.429, 21.676], [9.602, 2.93, 23.261], [0.152, 6.516, 14.008], [0.851, 5.595, 22.161], [0.85, 7.034, 23.685], [4.56, 2.921, 19.674], [9.977, 8.091, 15.177], [3.602, 8.59, 15.221], [8.895, 7.173, 12.662], [4.408, 8.208, 19.832], [9.369, 9.812, 13.368], [9.701, 3.947, 15.539], [2.187, 5.495, 18.047], [6.608, 7.775, 15.013], [6.112, 2.82, 17.397], [5.728, 4.258, 16.412], [0.625, 3.685, 16.464], [2.294, 3.071, 14.437], [1.386, 3.69, 13.123], [4.414, 0.567, 16.319], [9.352, 5.68, 15.466], [7.405, 10.32, 16.26], [1.915, 6.187, 15.019], [3.034, 0.647, 14.339], [6.014, 6.355, 14.185], [0.843, 6.897, 18.607], [5.555, 8.397, 17.582], [0.762, 1.242, 18.665], [8.438, 7.389, 16.834]]}, "notes_on_the_results": {"known_limit": "Where our DFT code holds a lanthanide's 4f shell in the core, it uses pslibrary's PAW files with an added f projector. That projector was set by agreement with VASP, so a repeat in VASP isn't wholly independent. "}, "run_times": ["melt and quench of 2 cells with the learned potential PET-MAD, 64 runs (167 atoms): 2,065 to 4,726 s each on 4 vCPUs (AMD EPYC, Intel Xeon).", "r²SCAN relaxation in our DFT code, 127 runs (167 atoms): 105 to 1,175 s each on 16 vCPUs (AMD EPYC, Intel Xeon).", "HSE06 single point in our DFT code, 4 runs (167 atoms): 451 to 855 s each on 16 vCPUs (AMD EPYC)."]}